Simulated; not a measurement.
{"formula": "NaYTiO4", "space_group": "Pbcm", "property": "band gap", "method": {"name": "HSE06, without phonons or spin–orbit coupling, but for the values that name the coupling", "program": "dft"}, "structure": {"cell": {"a": 12.363, "b": 5.375, "c": 5.243}, "sites": [["Na", "4d", 0.0865, 0.0033, 0.25], ["Y", "4d", 0.3937, 0.0248, 0.25], ["Ti", "4d", 0.2366, 0.5089, 0.25], ["O", "4c", 0.2566, 0.25, 0], ["O", "4c", 0.7113, 0.25, 0], ["O", "4d", 0.0969, 0.5482, 0.25], ["O", "4d", 0.4355, 0.4305, 0.25]], "relaxed_in": "r²SCAN", "starting_structure": "a calculated one from the Materials Project"}, "values": {"band_gap_eV": 4.15, "gap_type": "direct", "valence_top_at": "Γ", "conduction_bottom_at": "Γ", "least_direct_gap_eV": 4.15, "band_gap_with_spin_orbit_eV": 4.14}, "ground_state": {"method": "r²SCAN", "program": "dft", "energy_above_hull_meV_per_atom": 21, "band_gap_eV": 2.97, "magnetic_order": "none"}, "notes_on_the_results": {"notes": ["The gap with spin–orbit coupling is HSE06's, less the 0.01 eV that the coupling takes from the gap in r²SCAN on this structure."], "on_the_method": {"known_error": "In our tests on 35 oxides of early transition metals to which it gave over 4 eV, HSE06's gap was always wider than the measured one, mostly an edge of absorption, by 1.0 eV on average."}}, "run_times": {"this_property": ["HSE06 single point with band energies (28 atoms, 36 k-points, bands at 4 k-points): 66 s on 16 vCPUs (AMD EPYC).", "r²SCAN+SOC single point with band energies (28 atoms, 36 k-points, with a search for the band edges over many further k-points): 23 s on 16 vCPUs (AMD EPYC).", "Together these used 24 vCPU-minutes.", "Of these, the runs added for a study of the band edges with spin–orbit coupling (methods run: r²SCAN+SOC) used 6.1 vCPU-minutes.", "A calculation may also rest on runs that weren't added for it."]}}